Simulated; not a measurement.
{"formula": "V2As", "space_group": "Cmce", "property": "Bader charges", "method": {"name": "r²SCAN, with Bader's analysis of the density", "program": "our DFT code", "known_error": "In our tests on over 100 crystals, our DFT code's and VASP's mean charges of an element differed by 0.01 e in the median, and by about 0.3 e at most, in perchlorates, where our DFT code's match a calculation with all the electrons."}, "notes": ["Sites are numbered by element in the order of the structure's list, and are given only where an element's atoms differ by 0.05 e or more.", "A Bader charge is not an oxidation state: in a salt it's usually smaller, and in an alloy it also counts how the atoms share the space.", "Our own script averages the atoms' charges, and gives any maximum of the density on a bond between two like atoms of a non-metal or metalloid to those atoms.", "Electrons between the atoms, as in an electride, count as an atom's unless the density has a maximum there.", "The remaining notes are on the crystal's structure and ground state.", "r²SCAN can give a metal moments that are too large, or that the real one lacks, and can choose the wrong order.", "r²SCAN's large moments on V made several metals' volumes over 5% too large in our tests."], "caution": "The crystal's structure or ground state is in some doubt; see the notes after the results.", "values": {"mean_charges_e": {"V": 0.76, "As": -1.52}, "charges_of_unlike_sites_e": {"V1": 0.92, "V2": 0.6}, "mean_basin_volumes_Å3": {"V": 11.4, "As": 20.9}}, "structure": {"cell": {"a": 13.084, "b": 5.173, "c": 5.182}, "sites": [["V", "8d", 0.1689, 0, 0], ["V", "8f", 0, 0.2168, 0.2175], ["As", "8d", 0.36, 0, 0]], "relaxed_in": "r²SCAN", "starting_structure": "a calculated one from the Open Quantum Materials Database"}, "ground_state": {"method": "r²SCAN", "program": "our DFT code", "energy_above_hull_meV_per_atom": 0, "magnetic_order": "antiferromagnetic"}, "notes_on_the_results": {"notes": ["The remaining notes are on the crystal's structure and ground state.", "The crystal's relaxation began in space group I4/mmm with 6 atoms in the primitive cell, and didn't keep that symmetry.", "Against the structure on which the magnetic orders were first compared, the lowest one's relaxation strains the crystal by up to 1.2% and shifts atoms by up to 0.24 Å."]}, "run_times": {"this_property": ["Our DFT code, r²SCAN single point with Bader charges (12 atoms, 512 k-points, spin-polarised): 3.3 min on 16 vCPUs (AMD EPYC)."]}}